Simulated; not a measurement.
{"step": "SiBr3N(CH3)2* → N(CH3)2* + SiBr3*", "face": "Mo₅Si₃(110)", "about": "Part of a network of reactions for the thermal atomic layer deposition of Mo5Si3 on itself. The slab was cut from the crystal at rev-vdW-DF2's lattice (a = 9.661, c = 4.905 Å), and is 6.8 Å thick, with its lowest 39% of atoms held and Si outermost. In rev-vdW-DF2 it had the lowest surface energy of 18 endings of 3 low-index faces that aren't polar, each in its smallest cell, at chemical potentials midway between those of the film's equilibria with its two neighbouring solids. In rev-vdW-DF2's tests of this slab with Cl, CO and an adatom, a finer k-mesh than the energies' moved an energy of adsorption by up to 0.01 eV (0.7%), a wider cell (where the site was the same) by 0.010 eV (0.5%), and more held layers by 0.11 eV (5.8%), where the percentages are of those energies' mean size.", "method": "Plane-wave PAW DFT in our DFT code. rev-vdW-DF2 made the structures and vibrations, from starts that learned potentials proposed, and r²SCAN+rVV10, optB88-vdW and RPBE are single points on those structures. optB88-vdW is close kin to rev-vdW-DF2, so their agreement shows little, and RPBE has no dispersion, so it binds large fragments too weakly. A star marks what is adsorbed. Each fragment is alone in its cell on a clean face, where a film that grows is crowded and rough. Energies are electronic, with no zero-point energy unless they say so. The slab is Mo30Si24, with its lowest 21 atoms held, in a cell of 1.01 nm² by 25 Å, with a dipole correction. Its k-mesh is 2×2 shifted for structures and 3×3 for energies, which are extrapolated from a Gaussian smearing of 0.2 eV. Each energy had a search for lower electronic states. rev-vdW-DF2's also tested for a magnet, and the other methods have spin only where it found one. Wavenumbers are with the slab held still, so by the reduced mass the stretch of a bond to one of its atoms is too low, by up to about half where that atom is much the lighter. Reactants and products are each at their lowest found, and apart, from runs that aren't among those timed here. For a metal complex that any cycle doses, a whole silane, H2, O2, O3 and N2O, that is only among the forms in which it lands from the gas. Free molecules and solids were relaxed in rev-vdW-DF2 too, in cells and meshes of their own, and each method has one cutoff for them and the slab. Atoms count as bonded within 1.22 times the sum of their covalent radii plus 0.1 Å, and hollows of different stacking aren't told apart.", "search": "The learned potential PET-MAD began 36 scans and 80 guesses with the bonds half made, and refined the lowest. Another learned potential climbed from 32 copies of the lowest tops. DFT tried 2 of the lowest paths, and a lower one may exist. Moves between sites and conformers are taken to be faster than the step. One calculator jumped between all these structures, which is the likely cause of any warning on its trajectory's energy.", "known_errors": ["Against 15 barriers of small molecules on Ru, Rh, Ir and NiAl, derived from measurements (three are those of functionals that match molecular beams, one of them RPBE), the mean absolute error was 0.41 eV (46% of the mean size) in rev-vdW-DF2, 0.50 (55%) in r²SCAN+rVV10, 0.35 (39%) in optB88-vdW and 0.16 (18%) in RPBE. On average rev-vdW-DF2 put the 7 from the gas 0.56 eV (77%) too low, the 5 splittings on the surface 0.29 eV (31%) too low and the 3 recombinations 0.28 eV (22%) too high. In rev-vdW-DF2, 29 differences between them of over 0.2 eV (0.87 on average) were 58% off, and 86% had the right sign. So rev-vdW-DF2 missed our pass mark (0.2 eV and 25%, with differences under 50% off and 85% right in sign). RPBE met it. Trends between faces are barely tested. No measured case had a halogen, a precursor or a large ligand, or was on Mo or a silicide.", "A random 162 steps were searched again on PET-MAD alone, about three times as hard and from another seed. In rev-vdW-DF2 its top was over 0.1 eV lower (about 14% of a typical barrier) in 24, and that much higher in 11. Only 10 of the lower ones were converged saddles that lead to the products, and those were at most 0.5 eV lower.", "As a test of the program alone, VASP made r²SCAN+rVV10 single points on the same structures for 1099 steps of smaller fragments without spin. Its barriers differed from our DFT code's by a mean 0.004 eV (0.6% of their mean size), and by at most 0.03."], "outcome": "On the lowest proposed path DFT couldn't converge this step's saddle, so the barrier is only an estimate, which may be too high or too low. The top is no stationary point: DFT relaxed it with its reacting coordinates held where PET-MAD's path was highest, and with springs on any other bond within the adsorbate that was about to part. ", "reaction_energy_eV": {"rev-vdW-DF2": -1.5, "r²SCAN+rVV10": -1.23, "optB88-vdW": -1.35, "RPBE": -0.31, "range": "1.19 eV, 108% of their mean size (0.27 eV without RPBE)", "signs": "agree"}, "in_rev-vdW-DF2": {"apart": {"SiBr3N(CH3)2*": "no bond to the slab", "SiBr3*": "Br to 2 Mo (×2); Si to 1 Si", "N(CH3)2*": "N to 2 Mo"}, "at_the_top": {"bonds_to_the_slab_Å": {"Si10–Si(s)": [2.47], "Br13–Mo(s)": [2.58, 2.9]}, "own_bonds_Å": {"C1–N5": 1.47, "N5–C6": 1.47, "N5–Si10": 1.8, "Si10–Br11": 2.34, "Si10–Br12": 2.31, "Si10–Br13": 2.79}, "bader_charge_e": -0.54, "bader_charges_e": {"C1": 0.29, "N5": -1.36, "C6": 0.32, "Si10": 1.77, "Br11": -0.61, "Br12": -0.6, "Br13": -0.47}, "work_function_eV": {"clean": 4.92, "with_it": 4.91}, "d_band_centre_of_the_bonded_atoms_when_clean_eV": -0.32, "largest_move_of_a_slab_atom_Å": 0.14, "wavenumbers_cm-1": "61i 26i 8 37 51 66 96 109 124 132 156 169 174 237 240 259 322 354 374 419 571 904 1027 1065 1114 1117 1221 1388 1410 1415 1428 1433 1449 2898 2910 2957 2967 3004 3040", "structure_Å": "C1 0.00 0.00 2.51; H2 -0.40 -0.12 3.54; H3 0.17 -1.00 2.07; H4 -0.76 0.52 1.91; N5 1.26 0.76 2.54; C6 2.24 0.10 3.41; H7 2.40 -0.93 3.04; H8 1.87 0.05 4.45; H9 3.20 0.64 3.40; Si10 1.03 2.55 2.47; Br11 -1.09 3.20 3.22; Br12 2.11 3.26 4.38; Br13 3.31 3.75 1.41; Si(s) 0.46 2.37 0.07; Mo(s) 4.58 4.91 -0.92; Mo(s) 2.80 2.91 -0.98"}}, "notes": ["SiBr3N(CH3)2* is taken as it lands from the gas, with no full bond from its Si to the slab. A form with one may be much lower, and may be the one in which it lands on another face.", "Past the top further bonds part, to give N(CH3)2* + SiBr2* + Br*, so the path doesn't end at the equation's products, and any backward rate follows only from detailed balance.", "In RPBE the reactant lies above the free molecule at this structure, so that method's rates here mean little.", "In rev-vdW-DF2 the top lies below the reactants or the products, so the barrier is only the rise to the higher of those."], "run_times": ["a search for a fragment's poses with the learned potential PET-MAD (67 atoms): 1,002 s on 16 vCPUs (AMD EPYC).", "a search for a step's saddles with the learned potential PET-MAD (67 atoms): 2,934 s on 16 vCPUs (Intel Xeon).", "rev-vdW-DF2 search for a saddle and its ends in our DFT code, with the learned potential PET-MAD choosing the steps (67 atoms): 1,945 s on 16 vCPUs (AMD EPYC).", "rev-vdW-DF2 relaxation of a slab in our DFT code (54 atoms): 20 s on 16 vCPUs (AMD EPYC).", "rev-vdW-DF2 single point on a slab in our DFT code, with a search for lower electronic states, 3 runs (54 to 67 atoms): 17 to 590 s each on 16 vCPUs (AMD EPYC, Intel Xeon).", "r²SCAN+rVV10 single point on a slab in our DFT code, with a search for lower electronic states, 2 runs (54 to 67 atoms): 51 to 103 s each on 16 vCPUs (AMD EPYC).", "optB88-vdW single point on a slab in our DFT code, with a search for lower electronic states, 2 runs (54 to 67 atoms): 25 to 41 s each on 16 vCPUs (AMD EPYC, Intel Xeon).", "RPBE single point on a slab in our DFT code, with a search for lower electronic states, 2 runs (54 to 67 atoms): 41 to 45 s each on 16 vCPUs (Intel Xeon).", "searches for saddles and their ends with a learned potential, and not DFT (67 atoms): 33 s on one shared H100.", "rev-vdW-DF2 force constants of an adsorbate by finite differences in our DFT code, 3 runs (67 atoms): 182 to 822 s each on 16 vCPUs (AMD EPYC, Intel Xeon)."]}